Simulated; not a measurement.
{"formula": "Tl2Hg3Se4", "space_group": "C2/c", "property": "relaxed structure and ground state", "method": {"name": "vdW-DF3-opt2", "program": "VASP 6.6.1", "in_general": "The crystal is relaxed with density functional theory in VASP, a plane-wave PAW code, using vdW-DF3-opt2, a nonlocal van der Waals functional, with spin. DFT starts from a learned potential's guess (PET-MAD or PET-OMat) where that lies near the starting structure, and from the starting structure too where the guess goes far. A few collinear magnetic orders are tried wherever a moment survives, and the relaxation keeps the starting symmetry unless such an order lowers it. All this is at 0 K, for perfectly ordered crystals, without zero-point energy, spin–orbit coupling or a Hubbard U. VASP gives the energies, forces and stresses, and our own optimiser moves the atoms and the cell, with the stress corrected for the finite cutoff.", "caveats": ["Spin–orbit coupling, which is left out, may narrow or close this gap. In our tests on 202 insulators with thallium, pooled over methods from PBE and r²SCAN to hybrids and G₀W₀, it took 0.15 eV off the gap in the median, and up to 1.0."]}, "values": {"volume_Å3_per_atom": 28.03, "density_g_per_cm3": 8.73, "formation_energy_eV_per_atom": -0.235, "band_gap_eV": 0.87, "least_direct_gap_eV": 0.89, "magnetic_order": "none"}, "structure": {"cell": {"a": 12.064, "b": 7.028, "c": 13.334, "beta": 116.79}, "sites": [["Tl", "8f", 0.1646, 0.0856, 0.047], ["Hg", "4e", 0, 0.1371, 0.25], ["Hg", "8f", 0.0578, 0.3798, 0.6526], ["Se", "8f", 0.1013, 0.3603, 0.4351], ["Se", "8f", 0.1857, 0.1014, 0.7651]], "relaxed_in": "vdW-DF3-opt2", "starting_structure": "a measured one from the Crystallography Open Database", "before_relaxation": {"space_group": "C2/c", "cell": {"a": 11.977, "b": 6.926, "c": 13.203, "beta": 116.36}, "sites": [["Tl", "8f", 0.1648, 0.0865, 0.0456], ["Hg", "4e", 0, 0.1338, 0.25], ["Hg", "8f", 0.0625, 0.3835, 0.6529], ["Se", "8f", 0.0972, 0.3621, 0.4309], ["Se", "8f", 0.1828, 0.1018, 0.7631]]}}, "measured": ["Measured at an unlisted temperature: a = 11.977 Å, b = 6.926 Å, c = 13.203 Å and β = 116.36° (Johnsen et al., Chemistry of Materials, 2011; COD 4000818). The relaxed volume is 2.8% larger. In the measured cell, the relaxed fractional coordinates put every atom within 0.06 Å of its measured place."], "notes_on_the_results": {"notes": ["Relaxed Tl₂Hg₃Se₄: space group C2/c, 18 atoms in the primitive cell, 28.03 Å³ per atom, 8.73 g/cm³", "Neighbours: Tl has 4 Se at 3.10 to 3.41 Å, 1 Hg at 3.48 Å and 2 Tl at 3.67 and 3.78 Å [TlSe₄, all to one side, with angles of 66 to 155°; 2 more Se at 3.84 to 3.88 Å]. Hg1 has 4 Se (2 at 2.71 and 2 at 2.73 Å) [HgSe₄ tetrahedron, angles 104 to 116°]. Hg2 has 4 Se (2 at 2.52, 1 at 3.17 and 1 at 3.19 Å, the nearest two 166° apart), 1 Hg at 3.46 Å and 1 Tl at 3.48 Å [HgSe₄, with angles of 79 to 166°]. Se1 has 3 Hg (1 at 2.52, 1 at 2.71 and 1 at 3.17 Å, the nearest two 93° apart) and 2 Tl at 3.15 and 3.41 Å. Se2 has 3 Hg (1 at 2.52, 1 at 2.73 and 1 at 3.19 Å, the nearest two 100° apart) and 2 Tl at 3.10 and 3.21 Å.", "Formation energy: −0.235 eV per atom, from hcp Tl (space group P6_3/mmc), bcc Hg (space group Im-3m; vdW-DF3-opt2 puts this form 17 meV per atom lower than α-Hg) and trigonal Se (space group P3_121).", "Magnetism: no moments survive from a start with parallel spins.", "Band gap (vdW-DF3-opt2): 0.87 eV, indirect, from a point near k = (0.78, 0.34, −0.3) to Γ. The least direct gap is 0.89 eV, at Γ. Spin–orbit coupling, which is left out, may narrow or close this gap. In our tests on 202 insulators with thallium, pooled over methods from PBE and r²SCAN to hybrids and G₀W₀, it took 0.15 eV off the gap in the median, and up to 1.0. Here k is in the reciprocal axes of the conventional cell."]}, "run_times": {"this_calculation": ["VASP, vdW-DF3-opt2 single point, 2 runs (18 atoms): 2.6 min (15 k-points, spin-polarised, light settings) and 5.6 min (72 k-points) on 32 vCPUs.", "The learned potential PET-OMat, finite-difference Hessian to precondition DFT's relaxation, 3 runs (18 atoms): 8 to 13 s each on 4 vCPUs (AMD EPYC), summing to 33 s.", "VASP, vdW-DF3-opt2 relaxation, 3 runs (18 atoms): from 7.0 min (24 k-points, 3 steps) to 9.4 min (15 k-points, 5 steps) on 32 vCPUs, summing to 24 min.", "VASP, vdW-DF3-opt2 single point with band energies (18 atoms, 50 k-points, bands at 129 k-points): 9.6 min on 32 vCPUs (Intel Xeon).", "Together these used 22 vCPU-hours."]}}